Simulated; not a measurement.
{"formula": "La4PtSn", "space_group": "P2_1/m", "property": "orbital make-up of the electronic states", "method": {"name": "r²SCAN, with Löwdin's projections of the states", "program": "our DFT code", "known_error": "In our tests on 61 crystals, our DFT code and VASP agreed within 0.05 eV on a centre and 1 point on a share nine times in ten, but another choice of orbitals often changes a share by 10 to 60% of itself, and typically moves a centre by 0.1 eV, or by 0.3 for an early metal's d and 0.7 for a metal's p."}, "notes": ["Our DFT code projects the states on free atoms' orbitals, made orthogonal by Löwdin's method, and our own script averages over energy, so counts and shares are approximate.", "A shell's centre is the mean energy of the middle 80% of its filled states, over all its element's atoms, and its marks are the means around their 10% and 90% points. Its count includes its share of the bonds, so a formally empty shell has one too.", "Energies are from the Fermi level, and states are counted down to −12 eV, or −17 for La 5d, Sn 5s and Sn 5p. A shell may have gaps between its marks, so its centre is a mean and needn't be a level. Weight in a distant band can pull a mark far out, and the centre too.", "Densities of states are of both spins, and are converged to about 5%, except beside narrow peaks and in dips. Those at the Fermi level are averaged over about 0.1 eV, so beside a steep edge they take in its tail.", "The rest of the states lies in shells that aren't named, such as most elements' outer s, or in no orbital, as between the atoms. Most metals' empty p shells aren't projected on, so their neighbours' counts and shares take in part of that weight.", "The d shell of La is wide enough to take in part of the neighbours' states, so its weight in the filled states and at the Fermi level can be too high.", "The f shell of La is empty in the free atom, so its count is mixed in from other states, and its weight in the filled states and at the Fermi level depends much on the projection.", "These states are calculated without spin–orbit coupling, which would split Pt 5d and Sn 5p."], "caution": "The crystal's structure or ground state is in some doubt; see the notes after the results.", "values": {"filled_shells": {"La 5d": {"electrons_per_atom": 2.1, "centre_eV": -1.63, "lower_mark_eV": -4.3, "upper_mark_eV": -0.2}, "La 4f": {"electrons_per_atom": 0.1, "centre_eV": -1.62, "lower_mark_eV": -3.9, "upper_mark_eV": -0.2}, "Pt 5d": {"electrons_per_atom": 8.8, "centre_eV": -3.75, "lower_mark_eV": -4.0, "upper_mark_eV": -3.4}, "Sn 5s": {"electrons_per_atom": 1.4, "centre_eV": -7.03, "lower_mark_eV": -7.3, "upper_mark_eV": -6.1}, "Sn 5p": {"electrons_per_atom": 3.0, "centre_eV": -1.67, "lower_mark_eV": -2.4, "upper_mark_eV": -0.7}}, "states_at_the_fermi_level_per_eV_per_atom": 0.91, "mean_states_per_eV_per_atom_in_ranges_from_the_fermi_level": {"−1.5 to 0 eV": 0.82, "−0.3 to 0 eV": 0.78, "0 to 0.3 eV": 1.01, "0 to 1.5 eV": 1.41}, "shares_at_the_fermi_level_percent": {"La 5d": 71, "La 4f": 7, "Sn 5p": 6, "Pt 5d": 2, "Sn 5s": 1, "the rest": 13}, "states_at_the_fermi_level_per_eV_per_atom_of_its_element": {"La 5d": 0.96, "La 4f": 0.099, "Pt 5d": 0.12, "Sn 5s": 0.034, "Sn 5p": 0.3}}, "structure": {"cell": {"a": 6.595, "b": 7.212, "c": 8.438, "beta": 94.4}, "sites": [["La", "2e", 0.102, 0.25, 0.0681], ["La", "2e", 0.8535, 0.25, 0.6233], ["La", "4f", 0.3964, 0.5045, 0.7744], ["Pt", "2e", 0.6777, 0.25, 0.9441], ["Sn", "2e", 0.2887, 0.25, 0.4435]], "relaxed_in": "r²SCAN", "starting_structure": "a calculated one from the Alexandria database"}, "ground_state": {"method": "r²SCAN", "program": "our DFT code", "energy_above_hull_meV_per_atom": 71, "magnetic_order": "antiferromagnetic"}, "notes_on_the_results": {"notes": ["Within 1.5 eV of the Fermi level the density of states, per eV and atom and averaged over about 0.1 eV, is highest (2.81) at the upper end of that range. Within 1.5 eV of the Fermi level it is lowest (0.47) at −1.20 eV.", "The remaining notes are on the crystal's structure and ground state.", "The crystal's relaxation moved far from the starting structure.", "DFT often gives a metal weak moments that the real one lacks, so this one's may not be real."]}, "run_times": {"this_property": ["Our DFT code, r²SCAN single point with density of states, 2 runs (12 atoms, 150 k-points, 720-point k-mesh for the density of states, spin-polarised): 8.9 to 9.2 min each on 16 vCPUs."]}}